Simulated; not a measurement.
{"formula": "MgTiRh2", "space_group": "Fm-3m", "property": "orbital make-up of the electronic states", "method": {"name": "r²SCAN, with Löwdin's projections of the states", "program": "our DFT code", "known_error": "In our tests on 61 crystals, our DFT code and VASP agreed within 0.05 eV on a centre and 1 point on a share nine times in ten, but another choice of orbitals often changes a share by 10 to 60% of itself, and typically moves a centre by 0.1 eV, or by 0.3 for an early metal's d and 0.7 for a metal's p."}, "notes": ["Our DFT code projects the states on free atoms' orbitals, made orthogonal by Löwdin's method, and our own script averages over energy, so counts and shares are approximate.", "A shell's centre is the mean energy of the middle 80% of its filled states, over all its element's atoms, and its marks are the means around their 10% and 90% points. Its count includes its share of the bonds, so a formally empty shell has one too.", "Energies are from the Fermi level, and states are counted down to −12 eV, or −17 for Ti 3d. A shell may have gaps between its marks, so its centre is a mean and needn't be a level. Weight in a distant band can pull a mark far out, and the centre too.", "Densities of states are of both spins, and are converged to about 5%, except beside narrow peaks and in dips. Those at the Fermi level are averaged over about 0.1 eV, so beside a steep edge they take in its tail.", "The rest of the states lies in shells that aren't named, such as most elements' outer s, or in no orbital, as between the atoms. Most metals' empty p shells aren't projected on, so their neighbours' counts and shares take in part of that weight."], "values": {"filled_shells": {"Ti 3d": {"electrons_per_atom": 2.8, "centre_eV": -2.76, "lower_mark_eV": -4.6, "upper_mark_eV": -0.7}, "Rh 4d": {"electrons_per_atom": 8.5, "centre_eV": -3.09, "lower_mark_eV": -4.6, "upper_mark_eV": -1.7}}, "states_at_the_fermi_level_per_eV_per_atom": 0.14, "mean_states_per_eV_per_atom_in_ranges_from_the_fermi_level": {"−1.5 to 0 eV": 0.4, "−0.3 to 0 eV": 0.13, "0 to 0.3 eV": 0.25, "0 to 1.5 eV": 0.87}, "shares_at_the_fermi_level_percent": {"Ti 3d": 40, "Rh 4d": 33, "the rest": 27}, "states_at_the_fermi_level_per_eV_per_atom_of_its_element": {"Ti 3d": 0.22, "Rh 4d": 0.091}}, "structure": {"cell": {"a": 6.142}, "sites": [["Mg", "4a", 0, 0, 0], ["Ti", "4b", 0.5, 0.5, 0.5], ["Rh", "8c", 0.25, 0.25, 0.25]], "relaxed_in": "r²SCAN", "starting_structure": "a calculated one from the Open Quantum Materials Database"}, "ground_state": {"method": "r²SCAN", "program": "our DFT code", "energy_above_hull_meV_per_atom": 10, "magnetic_order": "none"}, "notes_on_the_results": {"notes": ["Within 1.5 eV of the Fermi level the density of states, per eV and atom and averaged over about 0.1 eV, is highest (1.64) at the upper end of that range. Within 1.5 eV of the Fermi level it is lowest (0.12) at −0.10 eV.", "The remaining notes are on the crystal's structure and ground state.", "The crystal lies 10 meV per atom above another structure of this formula, one from OQMD in space group P4/mmm."]}, "run_times": {"this_property": ["Our DFT code, r²SCAN single point with density of states (4 atoms, 10×10×10 k-mesh, 19×19×19 k-mesh for the density of states): 10 s on 4 vCPUs (AMD EPYC)."]}}